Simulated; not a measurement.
{"series": "adsorption of a growth species, as the crystal changes (reaction: GaH(g) → GaH*; face: (11-20); cover: none)", "what_changes": "the crystal", "about": "These values are gathered from the members' own records, and the series may have further members that aren't given here. A pair of members is compared in the methods that have both. The methods disagree on it if two put it in opposite orders, each by more than any stated margin, and it's otherwise too close to tell if one is within that margin. Signs are counted likewise. A percentage is null where the mean size is within the margin. Agreement between methods doesn't show that they're right.", "quantities": [{"quantity": "the adsorption energy, in eV", "methods_and_checks": ["Plane-wave PAW DFT on slabs in VASP 6.6.1, with no zero-point terms. A learned potential proposed the structures, r²SCAN+rVV10 converged them, and any other method is a single point on those. This sort of step hasn't been checked against measurements. Where 17 of our saddles' energies from the gas were set against experiments, mostly for small molecules on silicon and metals, r²SCAN+rVV10 was off by 0.38 eV on average (70% of their mean size), and too low in 16. On the same structures the error was 0.30 eV (55%) in rev-vdW-DF2, 0.28 eV (51%) in RPBE. These checks, and any counts of repeated searches, are from calculations in our DFT code, another code. On our DFT code's structures for 81 cases, VASP's barriers and energies differed from that code's by a mean 0.016 eV in r²SCAN+rVV10 (1.4% of their mean size), by 0.009 eV or less in HSE06-D3(BJ) and RPBE (under 1%), and by 0.031 eV in rev-vdW-DF2 (3%). In the 38 quickest of 64 cases that were repeated whole, r²SCAN+rVV10's values differed by a median 0.013 eV (1%). But three of those searches ended with another path or site, and had values up to fourfold, or 1.5 eV, apart. RPBE has no dispersion term, so can put a state that dispersion binds, as it does a large adsorbed molecule, far too high. The methods' agreement is therefore also counted without it."], "members": [{"member": "AlN", "r²SCAN+rVV10": -2.8, "HSE06-D3(BJ)": -2.76, "rev-vdW-DF2": -2.52, "RPBE": -1.9}, {"member": "GaN", "r²SCAN+rVV10": -2.81, "HSE06-D3(BJ)": -2.66, "rev-vdW-DF2": -2.48, "RPBE": -1.82}], "agreement": {"margin": 0.03, "all methods but RPBE": {"on_each_member's_sign": {"agree": 2, "disagree": 0}, "on_each_pair's_order": {"agree": 0, "disagree": 0, "too_close_to_tell": 1}}, "all methods": {"on_each_member's_sign": {"agree": 2, "disagree": 0}, "on_each_pair's_order": {"agree": 0, "disagree": 0, "too_close_to_tell": 1}}, "HSE06-D3(BJ) against r²SCAN+rVV10": {"on_each_member's_sign": {"agree": 2, "disagree": 0}, "on_each_pair's_order": {"agree": 0, "disagree": 0, "too_close_to_tell": 1}, "mean_difference": 0.095, "mean_absolute_difference_as_percent_of_the_mean_size": 3.4, "mean_absolute_difference_in_changes_between_members_as_percent_of_their_mean_size": null}, "rev-vdW-DF2 against r²SCAN+rVV10": {"on_each_member's_sign": {"agree": 2, "disagree": 0}, "on_each_pair's_order": {"agree": 0, "disagree": 0, "too_close_to_tell": 1}, "mean_difference": 0.305, "mean_absolute_difference_as_percent_of_the_mean_size": 10.9, "mean_absolute_difference_in_changes_between_members_as_percent_of_their_mean_size": null}, "RPBE against r²SCAN+rVV10": {"on_each_member's_sign": {"agree": 2, "disagree": 0}, "on_each_pair's_order": {"agree": 0, "disagree": 0, "too_close_to_tell": 1}, "mean_difference": 0.945, "mean_absolute_difference_as_percent_of_the_mean_size": 33.7, "mean_absolute_difference_in_changes_between_members_as_percent_of_their_mean_size": null}}}]}